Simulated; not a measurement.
{"formula": "Cs2HfBi2", "space_group": "Ibam", "property": "effective masses", "method": {"name": "r²SCAN+rVV10 without spin–orbit coupling or phonons, as the bare bands' conductivity masses, averaged over each edge's carriers at 300 K", "program": "The DFT code and BoltzTraP2 26.3.1", "known_error": "In our tests against HSE06 with spin–orbit coupling, r²SCAN's mean masses were 8% off for the electrons of 12 semiconductors and 13% off for the holes of nine, which were mostly too light."}, "notes": ["A carrier's mass is the harmonic mean over directions.", "The distance to the next band is the least at one k-point, among the states within 0.1 eV of the edge.", "Spin–orbit coupling on its heavy atoms can change the masses markedly.", "Coordinates of k are in the reciprocal axes of the conventional cell.", "The remaining notes are on the crystal's structure and ground state.", "The ground state's two gaps alone don't show whether spin–orbit coupling has inverted the bands.", "Without spin–orbit coupling, the gap in r²SCAN+rVV10 of a compound of Pb, Bi or Po can be far wider than the real one, as it is in PbTe and Bi₂Te₃."], "caution": "Some of these results are doubtful; see the notes after them.", "values": {"electron_mass_mₑ": 2.3, "electron_masses_by_direction_mₑ": {"along c": 1.0, "along a": 3.6, "along b": 26}, "electron_density_of_states_mass_mₑ": 3.8, "effective_density_of_conduction_states_at_300_K_per_cm3": 1.9e+20, "conduction_bottom_at": "near k = (0.56, 0, 0)", "distance_to_the_next_conduction_band_eV": 0.12, "hole_mass_mₑ": 0.38, "hole_masses_by_direction_mₑ": {"along c": 0.15, "along b": 0.93, "along a": 2.7}, "hole_density_of_states_mass_mₑ": 0.66, "effective_density_of_valence_states_at_300_K_per_cm3": 1.3e+19, "valence_top_at": "zone-boundary point k = (0, 1, 0)", "distance_to_the_next_valence_band_eV": 0.83}, "structure": {"cell": {"a": 8.337, "b": 15.682, "c": 7.301}, "sites": [["Cs", "8j", 0.1512, 0.3497, 0], ["Hf", "4a", 0, 0, 0.25], ["Bi", "8j", 0.1838, 0.1018, 0]], "relaxed_in": "r²SCAN+rVV10", "starting_structure": "a guess, made by putting other elements into another crystal's structure, and relaxing or resizing it with learned potentials"}, "ground_state": {"method": "r²SCAN+rVV10", "program": "dft", "energy_above_hull_meV_per_atom": 0, "magnetic_order": "none"}, "notes_on_the_results": {"notes": ["Spin–orbit coupling may invert these bands, which would make these masses false."]}, "run_times": {"this_property": ["r²SCAN+rVV10 single point with band energies, 6 runs (10 atoms, 48 k-points): from 10 s (bands at 26 k-points) to 66 s (bands at 250 k-points) on 16 vCPUs (Intel Xeon), summing to 3.8 min.", "r²SCAN+rVV10 single point with band energies (10 atoms, 48 k-points, bands at 1 k-point): 23 s on 4 vCPUs (Intel Xeon).", "BoltzTraP2, band interpolation and Boltzmann transport (10 atoms, 4 bands, 641 irreducible k-points): 14 s on 4 vCPUs (AMD EPYC).", "Together these used 63 vCPU-minutes."]}}